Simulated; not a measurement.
{"formula": "VCoRu2", "space_group": "P4/mmm", "property": "magnetocrystalline anisotropy and orbital moments", "method": {"name": "r²SCAN with spin–orbit coupling, in the projected form, by second variation, summed by tetrahedra", "program": "dft", "known_error": "On 20 ferromagnetic metals in our tests, given their measured structures and orders, it had the measured easy direction for 16 and the anisotropy constant within a factor of two for 10, but another order can reverse its sign. r²SCAN has no unique form for spins that can tilt. On 60 random magnets with small cells, in the DFT code but with smearing, older PAW data and coarser k-meshes, the spin–orbit part in its multicollinear form, which we trust less, differed from the projected form's by a median of 21%, and had the other sign for 6. In the projected form, second variation came within 10% of self-consistent runs for 56 of the 58 of those that had both."}, "notes": ["The anisotropy is for 0 K, and includes the dipolar energy. We haven't tested the orbital moments against measurements.", "The remaining notes are on the crystal's structure and ground state.", "r²SCAN puts the magnetic metals Cr, Fe and Co too low in energy beside many of their compounds, so one that has been made can seem unstable, most of all where that element is among its competing phases.", "r²SCAN can give a metal moments that are too large, or that the real one lacks, and can choose the wrong order."], "caution": "The crystal's structure or ground state is in some doubt; see the notes after the results.", "values": {"anisotropy_constant_MJ_per_m3": 0.66, "anisotropy_energy_meV_per_magnetic_atom": 0.21, "easy_axis": "b", "hard_axis": "c", "direction_is_clear_of_the_k_point_error": true, "orbital_moments_μB": {"spins along b": {"Co": 0.07, "Ru": 0.01}, "spins along a": {"Co": 0.067, "Ru": 0.008}}}, "structure": {"cell": {"a": 3.746, "c": 3.604}, "sites": [["V", "1a", 0, 0, 0], ["Co", "1c", 0.5, 0.5, 0], ["Ru", "2e", 0, 0.5, 0.5]], "relaxed_in": "r²SCAN", "starting_structure": "a calculated one from the Alexandria database"}, "ground_state": {"method": "r²SCAN", "program": "dft", "energy_above_hull_meV_per_atom": 117, "magnetic_order": "antiferromagnetic"}, "notes_on_the_results": {"notes": ["In the calculated order, spins are parallel out to 3.60 Å, and opposed in half of the Co–Co pairs at 3.75 Å and in half at 5.20 Å. The real crystal's pattern can be another.", "Spin–orbit coupling is added to the collinear state by second variation. In r²SCAN the spin moments within atomic spheres are Co ±1.36; Ru ±0.09 and 0.00 μB.", "The easiest direction is b. Spins along a cost 0.209 meV per magnetic atom more, and along c, the hardest, 0.302. The barrier between the first two is K = 0.66 MJ/m³, to within about 0.03 from the k-points and how they are summed. The order has less symmetry than the crystal, and this is for the domain whose spins are reversed by the shortest step along b and kept by that along a.", "In meV per magnetic atom, the energy along a less that along b is made of +0.217 from spin–orbit coupling in second variation with smearing, +0.001 from removing the smearing and −0.009 from the dipolar fields between the atoms (without a sample's shape). Half the change in each element's spin–orbit energy is V −0.002, Co +0.113, Ru +0.096. That splits what two elements cause together equally between them, and would add up to the first part if second order were exact.", "Orbital moments are means over a site's atoms, projected on orthogonalised (Löwdin) atomic orbitals, in second variation, and positive where parallel to the atom's spin.", "The dipolar part is summed over the spin density of the run without spin–orbit coupling. It leaves out each atom's field on itself, taking an atom to be all the points that lie nearest to it.", "In its projected form, r²SCAN sees the spin density only along the direction that is being tested, so a tilt of the spins away from that direction has no exchange field.", "The finest k-mesh has 3,920 points. The directions' energies are summed on it by tetrahedra, which have no smearing but converge more slowly with the k-mesh. The density, the spin and orbital moments and the elements' shares have a Gaussian smearing of 0.1 eV. The PAW data and the cutoff, of 561 eV, are the defaults of the DFT code.", "The remaining notes are on the crystal's structure and ground state.", "Another structure of this formula, one built by analogy in space group Fm-3m, lies 20 meV per atom below the crystal.", "In its magnetic order, a distortion strains the crystal by up to 0.6%, which is averaged out in the structure that is given."]}, "run_times": {"this_property": ["r²SCAN single point (8 atoms, 490 k-points, spin-polarised): 42 s on 4 vCPUs (Intel Xeon).", "NumPy and SciPy, dipolar sum over the spin density: 5 s on 4 vCPUs (Intel Xeon).", "r²SCAN single point with force-theorem magnetic anisotropy, continued from the converged state (8 atoms, 490 k-points, 3,920-point k-mesh for the non-self-consistent bands, spin-polarised): 6.2 min on 4 vCPUs (Intel Xeon).", "Together these used 28 vCPU-minutes."]}}